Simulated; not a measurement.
{"subject": "InP with Be on 3.12% of the In sites (6.1×10²⁰ cm⁻³)", "series": ["Dopants on 3.12% of the In sites of InP (6.1×10²⁰ cm⁻³)", "Be on In in InP"], "host": {"name": "InP", "space_group": "F-43m", "conventional_vectors_ang": {"a": [5.886, 0.0, 0.0], "b": [0.0, 5.886, 0.0], "c": [0.0, 0.0, 5.886]}, "about": "Its lattice was relaxed beforehand in our DFT code, with r²SCAN+rVV10.", "conduction_edge_at": "Γ", "valence_edge_at": "Γ"}, "cell": {"about": "One neutral dopant in a periodic cell with the undoped lattice, so the dopants form an ordered array, all of them substitutional, with no pairs, clusters or compensating defects. It doesn't show whether so much can be dissolved, or how much of it would be active in a real sample. In particular, one neutral dopant can't form a negative DX centre by taking another's electron.", "formula": "In31P32Be", "nearest_dopants_apart_ang": 11.8, "vectors_ang": [[11.771, 0.0, 0.0], [0.0, 11.771, 0.0], [0.0, 0.0, 11.771]]}, "structure": {"method": "r²SCAN in VASP 6.6.1 (our patched build), on a k-mesh of 3×3×3, through Γ, with our own optimiser. PBEsol first relaxed 6 starts with no symmetry in a cell of 64 atoms: the dopant on its site, with its neighbours moved out or in, with a bond broken in either of two ways, and shaken. r²SCAN then relaxed the lowest few there, each with the symmetry that it nearly had, and the best once more with no symmetry and a bond stretched. A form with less symmetry is taken only if it's lower by about 0.03 eV. In r²SCAN, a dopant whose valence differs from the replaced atom's began with a moment, and unless one is given lost it, or was lower without it. A hybrid's own relaxation, which wasn't run, might trap a carrier that this leaves free.", "site": "In site, beside 4 P", "point_group": "-43m", "keeps_the_site's_symmetry": true, "dopant's_move_ang": 0.0, "bonds_ang": ["P 2.261", "P 2.261", "P 2.261", "P 2.261"], "the_replaced_atom's_bonds_ang": ["P 2.549", "P 2.549", "P 2.549", "P 2.549"], "atoms_near_the_dopant_ang": ["Be 0.000 0.000 0.000", "P 1.306 1.306 1.306", "P 1.306 -1.306 -1.306", "P -1.306 1.306 -1.306", "P -1.306 -1.306 1.306", "In 0.025 2.872 2.872", "In -0.025 2.872 -2.872", "In -0.025 -2.872 2.872", "In 0.025 -2.872 -2.872", "In 2.872 0.025 2.872", "In 2.872 -0.025 -2.872", "In 2.872 2.872 0.025", "In 2.872 -2.872 -0.025", "In -2.872 -0.025 2.872", "In -2.872 0.025 -2.872", "In -2.872 2.872 -0.025", "In -2.872 -2.872 0.025"]}, "lattice_strain": {"method": "r²SCAN in VASP 6.6.1 (our patched build): the doped cell's stress, less the undoped cell's and corrected for the plane waves' cutoff and the forces left on its atoms, over the host's stiffness. This is the strain that would free the cell, to first order, averaged over the dopant's orientations. It includes the free carriers' own effect. The bands below are at the undoped lattice, and the gap's further change is the undoped host's under this strain, in r²SCAN.", "known_error": "Against measured lattices, for 17 dopants in Si, Ge, diamond, GaAs, GaSb and two oxides, the median error in the strain over the dopants' density was 0.25 Å³, or 9%, with every sign right, which passed our check. In those oxides, Nb's in SrTiO₃ was 1% too large, and Sn's in In₂O₃ 37% too small. It has no layered host.", "mean_linear_strain_percent": -0.502, "linear_strain_over_the_dopants'_density_ang3": -8.18, "gap's_further_change_eV": 0.088}, "bands": {"method": "Each method is a self-consistent run in VASP 6.6.1 (our patched build) on the structure above, with a Gaussian smearing of 0.08 eV and no spin–orbit coupling. Our own script unfolds its orbitals by projecting them on the host's Bloch states. A doped cell's band edge is where most of the weight of the host's edge state has gone, so the dopant's own states may lie in the gap beyond it. Where the dopant splits degenerate states, an edge or valley is the mean of those that fold onto one k-point of the cell. Changes are from the same cell with no dopant, and an edge's own shift is against the mean potential at the cores of the host's atoms beyond the dopant's neighbours. A share on an atom is that of the weight within all the atoms' spheres. Carriers count as free where over half of their orbital (or 35%, if that gives a whole number of them) lies on the host's few states nearest the edge, or nearly all on its nearest dozen, and the edge itself holds some. Two filled orbitals that share one such state evenly count as one. The plane waves reach 330 eV, with the PAW files Be_GW, In_d_GW and P_GW. The undoped host's Fermi surface for that many carriers comes from fine k-meshes of its primitive cell, in the same method, at 0 K, and gives the rigid bands' values. The unfolded band's shift and slope at 4 pairs of k-points then give the values with the dopant, and those with the same carriers in a uniform background in its place. Those points lie away from the array's Bragg planes, on HSE06's surface for the nearest of 0.5, 1, 2 or 3 carriers in the cell. An ordered array also slows an orbital just by mixing in the host's states that it folds nearby, as a random alloy wouldn't. So the slope is divided by that which the same mixture of up to 14 of the nearest would have in the rigid bands. The Fermi level and the edges keep the array's repulsion between those states, except among nearly level ones, whose mean is taken. The optical mass is ne²/ε₀ωp², with ωp unscreened, so a measured plasma edge lies lower by about √ε∞. It has no enhancement by phonons. None of these functionals has the carriers' dynamical screening, which narrows a real doped crystal's gap, and only the hybrid has part of their exchange. The absorption edge is the lowest vertical transition that the carriers don't block, whether or not it's allowed, with no excitons or band tails. The band that holds no carriers is taken to shift as its edge does. The array folds host states near the valence edge onto each other, and the dopant's self-consistent potential mixes them. The scattering potential is the root-mean-square matrix element between those that first become nearly level, about 0.23 eV from the edge and 0.53 Å⁻¹ apart, times the cell's volume. Where a second band is nearly level at the same wavevector, the mean includes the element with it too, which may be zero by symmetry. In the Born approximation the rate of scattering between them goes as its square. It isn't a mobility, and says nothing of scattering between other states. It's left out where the dopant mixes them strongly with further levels.", "known_error": "The masses missed our check against measured plasma energies: for 10 pairs of host and dopant, HSE06's median error was 32%, and the meta-GGAs' 19 to 34%. In HSE06, Mo in In₂O₃ got no mass, and counts as a miss. P in Ge was within 1%, Sn in In₂O₃ about 10% too light, C in GaAs 45% too heavy, and Nb in SrTiO₃ 65% too light. Two labs' masses for Al in ZnO themselves differ by a factor of 1.8. The rise of the absorption edge, or of the Fermi level over the valence edge, missed our check: for 10 donors in oxides and GaN, HSE06's was always above the measured one, by a median of 0.24 eV, or 82%, and the meta-GGAs' by 0.23 to 0.29 eV. It had the right order in 39 of the 41 pairs of one lab's samples that differ by over 0.05 eV. The gap's narrowing by carriers missed our check: for Si in β-Ga₂O₃ and Zn in GaAs, HSE06 gave only about 12% of that inferred from measurements, and the meta-GGAs about 5%. In our tests on F in ZnO and Al in Si, a cutoff of 620 eV with finer grids moved the meta-GGAs' change of gap, Fermi level and mass by at most 1%. For Al in 54 atoms of Si, a finer k-mesh moved HSE06's by 3%, 1% and under 1%. The array's shape matters. For 147 dopants in two shapes of cell, scaled to one concentration, r²SCAN's change of gap differed by a median of 0.012 eV (28% of it), and for one in ten by over 0.04 eV, or more than its own size. Between two shapes of cell, for 120 donors and acceptors in r²SCAN, the dopant's effect on the Fermi level differed by a median of 0.006 eV (2% of its depth), and for one in ten by over 0.04 eV (9%). Its effect on the mass differed by under 4% of the mass for nine in ten. ", "HSE06, a screened hybrid": {"k_mesh": "2×2×2, shifted off Γ", "spin": "It was run without spin.", "outcome": "Each dopant gives 1 free hole to the host's valence band, or 6.1×10²⁰ cm⁻³.", "undoped_gap_eV": 1.393, "gap_change_eV": -0.011, "conduction_edge": {"shift_eV": 0.047, "weight_kept_percent": 100, "on_the_dopant_percent": 0.7}, "valence_edge": {"shift_eV": 0.058, "weight_kept_percent": 98, "on_the_dopant_percent": 0.3}, "free_holes": {"with_the_dopant": {"fermi_level_below_the_valence_edge_eV": 0.178, "fermi_level_below_the_conduction_edge_eV": 1.561, "absorption_edge's_rise_eV": 0.312, "optical_mass_in_electron_masses": 0.496, "unscreened_plasma_energy_eV": 1.3}, "undoped_in_a_uniform_background": {"gap_change_eV": -0.007, "fermi_level_below_the_valence_edge_eV": 0.185, "absorption_edge's_rise_eV": 0.322, "optical_mass_in_electron_masses": 0.486, "unscreened_plasma_energy_eV": 1.32}, "undoped_with_rigid_bands": {"fermi_level_below_the_valence_edge_eV": 0.182, "absorption_edge's_rise_eV": 0.327, "optical_mass_in_electron_masses": 0.487, "unscreened_plasma_energy_eV": 1.32, "states_at_the_fermi_level_per_eV_cm3": 5.1e+21}}, "band_at_the_fermi_surface": {"slope_over_the_undoped_band's": 0.98, "at_each_pair_of_k_points": [0.99, 0.98, 0.98, 0.98], "with_only_the_seven_nearest_put_down_to_the_array": 0.98, "with_the_array's_own_slowing": 0.98, "weight_kept_percent": 98, "on_the_dopant_percent": 0.4, "on_the_replaced_atom_when_undoped_percent": 0.8}, "scattering_potential_for_holes_eV_ang3": 35.0}, "r²SCAN, a meta-GGA": {"k_mesh": "6×6×6, shifted off Γ", "spin": "It was run without spin.", "outcome": "Each dopant gives 1 free hole to the host's valence band, or 6.1×10²⁰ cm⁻³.", "gap_change_eV": 0.012, "conduction_edge": {"shift_eV": 0.048, "weight_kept_percent": 100, "on_the_dopant_percent": 0.7}, "valence_edge": {"shift_eV": 0.036, "weight_kept_percent": 98, "on_the_dopant_percent": 0.3}, "free_holes": {"with_the_dopant": {"fermi_level_below_the_valence_edge_eV": 0.168, "fermi_level_below_the_conduction_edge_eV": 1.256, "absorption_edge's_rise_eV": 0.321, "optical_mass_in_electron_masses": 0.517, "unscreened_plasma_energy_eV": 1.28}, "undoped_in_a_uniform_background": {"gap_change_eV": 0.012, "fermi_level_below_the_valence_edge_eV": 0.175, "absorption_edge's_rise_eV": 0.328, "optical_mass_in_electron_masses": 0.505, "unscreened_plasma_energy_eV": 1.29}, "undoped_with_rigid_bands": {"fermi_level_below_the_valence_edge_eV": 0.175, "absorption_edge's_rise_eV": 0.316, "optical_mass_in_electron_masses": 0.502, "unscreened_plasma_energy_eV": 1.3, "states_at_the_fermi_level_per_eV_cm3": 5.3e+21}, "rigid_bands'_change_with_spin_orbit_coupling": {"fermi_level's_depth_eV": 0.028, "optical_mass_percent": 8}}, "band_at_the_fermi_surface": {"slope_over_the_undoped_band's": 0.97, "at_each_pair_of_k_points": [0.97, 0.97, 0.97, 0.97], "with_only_the_seven_nearest_put_down_to_the_array": 0.97, "with_the_array's_own_slowing": 0.97, "weight_kept_percent": 97, "on_the_dopant_percent": 0.4, "on_the_replaced_atom_when_undoped_percent": 0.8}, "scattering_potential_for_holes_eV_ang3": 34.0}, "TASK, a meta-GGA made for band gaps": {"k_mesh": "6×6×6, shifted off Γ", "spin": "It was run without spin.", "outcome": "Each dopant gives 1 free hole to the host's valence band, or 6.1×10²⁰ cm⁻³.", "gap_change_eV": -0.001, "conduction_edge": {"shift_eV": 0.04, "weight_kept_percent": 99, "on_the_dopant_percent": 0.7}, "valence_edge": {"shift_eV": 0.041, "weight_kept_percent": 98, "on_the_dopant_percent": 0.3}, "free_holes": {"with_the_dopant": {"fermi_level_below_the_valence_edge_eV": 0.176, "fermi_level_below_the_conduction_edge_eV": 1.989, "absorption_edge's_rise_eV": 0.307, "optical_mass_in_electron_masses": 0.503, "unscreened_plasma_energy_eV": 1.3}, "undoped_in_a_uniform_background": {"gap_change_eV": 0.015, "fermi_level_below_the_valence_edge_eV": 0.182, "absorption_edge's_rise_eV": 0.328, "optical_mass_in_electron_masses": 0.491, "unscreened_plasma_energy_eV": 1.31}, "undoped_with_rigid_bands": {"fermi_level_below_the_valence_edge_eV": 0.183, "absorption_edge's_rise_eV": 0.315, "optical_mass_in_electron_masses": 0.489, "unscreened_plasma_energy_eV": 1.32, "states_at_the_fermi_level_per_eV_cm3": 5.1e+21}}, "band_at_the_fermi_surface": {"slope_over_the_undoped_band's": 0.97, "at_each_pair_of_k_points": [0.97, 0.97, 0.97, 0.97], "with_only_the_seven_nearest_put_down_to_the_array": 0.97, "with_the_array's_own_slowing": 0.97, "weight_kept_percent": 98, "on_the_dopant_percent": 0.4, "on_the_replaced_atom_when_undoped_percent": 0.8}, "scattering_potential_for_holes_eV_ang3": 36.0}, "LAK, a meta-GGA made for gaps and bonding": {"k_mesh": "6×6×6, shifted off Γ", "spin": "It was run without spin.", "outcome": "Each dopant gives 1 free hole to the host's valence band, or 6.1×10²⁰ cm⁻³.", "gap_change_eV": -0.006, "conduction_edge": {"shift_eV": 0.038, "weight_kept_percent": 99, "on_the_dopant_percent": 0.7}, "valence_edge": {"shift_eV": 0.044, "weight_kept_percent": 98, "on_the_dopant_percent": 0.4}, "free_holes": {"with_the_dopant": {"fermi_level_below_the_valence_edge_eV": 0.159, "fermi_level_below_the_conduction_edge_eV": 1.752, "absorption_edge's_rise_eV": 0.281, "optical_mass_in_electron_masses": 0.556, "unscreened_plasma_energy_eV": 1.23}, "undoped_in_a_uniform_background": {"gap_change_eV": 0.009, "fermi_level_below_the_valence_edge_eV": 0.165, "absorption_edge's_rise_eV": 0.301, "optical_mass_in_electron_masses": 0.544, "unscreened_plasma_energy_eV": 1.25}, "undoped_with_rigid_bands": {"fermi_level_below_the_valence_edge_eV": 0.166, "absorption_edge's_rise_eV": 0.292, "optical_mass_in_electron_masses": 0.541, "unscreened_plasma_energy_eV": 1.25, "states_at_the_fermi_level_per_eV_cm3": 5.7e+21}}, "band_at_the_fermi_surface": {"slope_over_the_undoped_band's": 0.97, "at_each_pair_of_k_points": [0.97, 0.97, 0.97, 0.97], "with_only_the_seven_nearest_put_down_to_the_array": 0.97, "with_the_array's_own_slowing": 0.97, "weight_kept_percent": 97, "on_the_dopant_percent": 0.4, "on_the_replaced_atom_when_undoped_percent": 0.8}, "scattering_potential_for_holes_eV_ang3": 34.0}, "agreement": "The methods agree on the number of free carriers. At the undoped lattice the gap narrows in HSE06, and widens in r²SCAN, and changes by no more than 0.01 eV in TASK and LAK. Against the rigid bands', the optical mass changes by no more than 8% in HSE06, r²SCAN, TASK and LAK."}, "run_times": ["PBEsol relaxation of a doped cell in VASP, 6 runs (64 atoms): 231 to 359 s each on 8 vCPUs (AMD EPYC, Intel Xeon).", "r²SCAN relaxation of a doped cell in VASP, 3 runs (64 atoms): 895 to 3,832 s each on 32 vCPUs (AMD EPYC, Intel Xeon).", "r²SCAN bands of the doped cell in VASP (64 atoms): 983 s on 32 vCPUs (AMD EPYC).", "r²SCAN stress of the doped cell in VASP (64 atoms): 1,034 s on 32 vCPUs (AMD EPYC).", "r²SCAN stress of the undoped cell in VASP (64 atoms): 1,333 s on 32 vCPUs (AMD EPYC).", "r²SCAN bands of the undoped cell in VASP (64 atoms): 1,182 s on 32 vCPUs (AMD EPYC).", "r²SCAN bands of the undoped cell with carriers in a uniform background in VASP (64 atoms): 959 s on 32 vCPUs (AMD EPYC).", "TASK bands of the doped cell in VASP (64 atoms): 1,380 s on 32 vCPUs (AMD EPYC).", "TASK bands of the undoped cell in VASP (64 atoms): 981 s on 32 vCPUs (AMD EPYC).", "TASK bands of the undoped cell with carriers in a uniform background in VASP (64 atoms): 972 s on 32 vCPUs (AMD EPYC).", "LAK bands of the doped cell in VASP (64 atoms): 1,277 s on 32 vCPUs (AMD EPYC).", "LAK bands of the undoped cell in VASP (64 atoms): 1,336 s on 32 vCPUs (AMD EPYC).", "LAK bands of the undoped cell with carriers in a uniform background in VASP (64 atoms): 1,488 s on 32 vCPUs (AMD EPYC).", "HSE06 bands of the doped cell in VASP (64 atoms): 7,618 s on 32 vCPUs (AMD EPYC).", "HSE06 bands of the undoped cell in VASP (64 atoms): 5,515 s on 32 vCPUs (Intel Xeon).", "HSE06 bands of the undoped cell with carriers in a uniform background in VASP (64 atoms): 8,140 s on 32 vCPUs (AMD EPYC)."]}